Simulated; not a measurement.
{"formula": "Ta2VGa2", "space_group": "P4/mbm", "property": "plasma frequency and Fermi velocity", "method": {"name": "r²SCAN", "program": "The DFT code and BoltzTraP2 26.3.1", "known_error": "In our tests on 28 metals, its plasma frequencies missed the measured ones by 13% in the median and were mostly too high, most of all in the magnets Fe and FeSn, at 1.7 and 2.6 times the measured."}, "notes": ["BoltzTraP2 interpolated the bands from 140 irreducible k-points. The sums over the Fermi surface are at 300 K, without spin–orbit coupling. The plasma frequency is Drude's, unscreened. All electrons are taken to have one mean free path λ, which isn't calculated. Correlations that make electrons heavier are left out."], "structure": {"cell": {"a": 6.637, "c": 3.564}, "sites": [["Ta", "4g", 0.1742, 0.6742, 0], ["V", "2b", 0, 0, 0.5], ["Ga", "4h", 0.3708, 0.8708, 0.5]], "relaxed_in": "r²SCAN", "starting_structure": "a calculated one from the Alexandria database"}, "values": {"plasma_frequency_eV": 3.46, "rms_fermi_velocity_1e5_m_per_s": 4.36, "resistivity_times_mean_free_path_1e-16_ohm_m2": 18.9, "lowest_plasma_frequency_eV": 3.2, "highest_plasma_frequency_eV": 3.94, "resistivity_times_mean_free_path_along_best_axis_1e-16_ohm_m2": 14.0, "resistivity_times_mean_free_path_along_worst_axis_1e-16_ohm_m2": 22.8}, "ground_state": {"method": "r²SCAN", "program": "dft", "energy_above_hull_meV_per_atom": 70, "magnetic_order": "none"}, "notes_on_the_results": {"notes": ["The plasma frequency is 3.20 eV in the ab plane and 3.94 along c, with a root mean square of 3.46. On their own k-mesh, these sums have 0.38 states per eV and atom at the Fermi level.", "The resistivity times λ is 22.8 × 10⁻¹⁶ Ω m² in the ab plane and 14.0 along c, with a harmonic mean of 18.9."]}, "run_times": {"this_property": ["r²SCAN single point with band energies (10 atoms, 300 k-points, bands at 60 k-points): 22 s on 4 vCPUs (AMD EPYC).", "r²SCAN single point with band energies, 2 runs (10 atoms, 300 k-points): 9 s (bands at 140 k-points) and 21 s (bands at 320 k-points) on 16 vCPUs (AMD EPYC).", "BoltzTraP2, band interpolation and Boltzmann transport, 2 runs (10 atoms): 4 s (7 bands, 60 irreducible k-points) and 4 s (8 bands, 140 irreducible k-points) on 4 vCPUs (AMD EPYC).", "Together these used 10 vCPU-minutes."]}}